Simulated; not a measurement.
{"series": "The resistance of the Σ7 (41-50)[0001] symmetric tilt boundary in hcp conductors", "what_changes": "the conductor, and with it any crystal structure and the boundary's lowest form, such as which element lies on its plane", "about": "These values are gathered from the members' own records, and the series may have further members that aren't given here. A pair of members is compared in the methods that have both. The methods disagree on it if two put it in opposite orders, each by more than any stated margin, and it's otherwise too close to tell if one is within that margin. Signs are counted likewise. A percentage is null where the mean size is within the margin. Agreement between methods doesn't show that they're right.", "quantities": [{"quantity": "the specific resistance at 300 K, in fΩ m²", "methods_and_checks": [{"for": ["Co (hcp)"], "about": "The resistance leaves out the perfect crystals' ballistic one. In a magnet each spin's resistance is found alone, and the two are combined in parallel. This method missed its lab check. As a share of what measured polycrystals show for each boundary crossed, which is itself uncertain by up to twofold, the median resistance of clean coincidence boundaries was about 90% in Al, 20% in Cu and 20% in Ni. Against less certain measurements it was about 50% in Au and 80% in Mo. Aluminium's coherent twin resisted 9 times as much as in its one measurement, in each of two programs. Earlier studies by this method missed too, as real boundaries in bulk metals resisted more than the calculated ones."}, {"for": ["Hf (hcp)"], "about": "Landauer transmission from plane-wave DFT, in r²SCAN, PBEsol, LAK (the meta-GGA of Lebeda, Aschebrock and Kümmel) and PBEsol+SOC (with spin–orbit coupling), across one flat, ordered boundary that r²SCAN relaxed from potentials' proposals. The resistance leaves out the perfect crystals' ballistic one. This method missed its lab check. As a share of what measured polycrystals show for each boundary crossed, which is itself uncertain by up to twofold, the median resistance of clean coincidence boundaries was about 90% in Al, 20% in Cu and 20% in Ni. Against less certain measurements it was about 50% in Au and 80% in Mo. Aluminium's coherent twin resisted 9 times as much as in its one measurement, in each of two programs. Earlier studies by this method missed too, as real boundaries in bulk metals resisted more than the calculated ones."}, {"for": ["Ru (hcp)", "Zr (hcp)"], "about": "Landauer transmission from plane-wave DFT, in r²SCAN, PBEsol and LAK (the meta-GGA of Lebeda, Aschebrock and Kümmel), across one flat, ordered boundary that r²SCAN relaxed from potentials' proposals. The resistance leaves out the perfect crystals' ballistic one. This method missed its lab check. As a share of what measured polycrystals show for each boundary crossed, which is itself uncertain by up to twofold, the median resistance of clean coincidence boundaries was about 90% in Al, 20% in Cu and 20% in Ni. Against less certain measurements it was about 50% in Au and 80% in Mo. Aluminium's coherent twin resisted 9 times as much as in its one measurement, in each of two programs. Earlier studies by this method missed too, as real boundaries in bulk metals resisted more than the calculated ones."}], "members": [{"member": "Co (hcp)"}, {"member": "Hf (hcp)", "note": "Its disturbed atoms lie in separate layers, or spread over more than 9 Å, so it may include a fault beside the named boundary, and its values are those of the whole. Few or none of the search's random starts led straight to this form, so a lower one may well exist. The bicrystal in which it was searched was distorted even in its grains' middles, so thicker grains may have another form. Most of that bicrystal's atoms fit neither grain, so this is a wide layer, whose form may depend on the cell.", "r²SCAN": 3.74, "PBEsol": 2.98, "LAK": 4.7, "PBEsol+SOC": 3.04}, {"member": "Ru (hcp)", "r²SCAN": 0.777, "PBEsol": 0.78, "LAK": 0.783}, {"member": "Zr (hcp)", "note": "Its disturbed atoms lie in separate layers, or spread over more than 9 Å, so it may include a fault beside the named boundary, and its values are those of the whole. Few or none of the search's random starts led straight to this form, so a lower one may well exist. The bicrystal in which it was searched was distorted even in its grains' middles, so thicker grains may have another form. An atom moved by 0.2 Å in the last relaxation, so this form differs from the bicrystal's.", "r²SCAN": 2.65, "PBEsol": 2.48, "LAK": 3.06}]}]}